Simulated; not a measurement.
{"formula": "ZrCr5P3", "space_group": "P2_1/m", "property": "surface energy and work function", "of": {"face": "(1 0 0)", "termination": "Cr, with P at 0.21 Å beneath it as cut"}, "method": {"name": "r²SCAN on a slab", "program": "dft", "known_error": "In our r²SCAN tests on four faces of Fe and Ni, work functions were 0.25 to 1.0 eV too low, and Fe's mean surface energy matched measurement; other magnets' are untested."}, "notes": ["The slab was started in the crystal's magnetic order, and no other was tried at the face.", "The surface stress is rough: in our test on one face of a metal, it went from 0.8 to 1.9 N/m with the mesh and the thickness.", "The moments are sizes, for each element's outermost atoms, however deep those lie. Each is within a sphere whose radius is about 0.4 of its atom's shortest bond, so a change in that bond at the face changes the value by that alone.", "The cut breaks 29.1 Cr–P (2.36 to 2.54 Å), 17.4 Cr–Cr (2.47 to 2.76 Å) and 11.6 Zr–Cr (3.16 Å) bonds per nm², for the two new faces together.", "The slab is bare and stoichiometric. A learned potential (PET-OMat) chose its cut and starting positions, from which r²SCAN relaxed it. A reconstruction may have been missed, and no other thickness was tried.", "The remaining notes are on the crystal's structure and ground state.", "r²SCAN puts the magnetic metals Cr, Fe and Co too low in energy beside many of their compounds, so one that has been made can seem unstable, most of all where that element is among its competing phases.", "r²SCAN can give a metal moments that are too large, or that the real one lacks, and can choose the wrong order.", "r²SCAN's large moments on Cr made several metals' volumes over 5% too large in our tests."], "structure": {"cell": {"a": 7.07, "b": 3.633, "c": 9.468, "beta": 99.87}, "sites": [["Zr", "2e", 0.1941, 0.25, 0.2789], ["Cr", "2e", 0.088, 0.25, 0.5928], ["Cr", "2e", 0.3723, 0.25, 0.0057], ["Cr", "2e", 0.4598, 0.25, 0.5778], ["Cr", "2e", 0.6828, 0.25, 0.2258], ["Cr", "2e", 0.8633, 0.25, 0.9932], ["P", "2e", 0.087, 0.25, 0.8344], ["P", "2e", 0.5699, 0.25, 0.8275], ["P", "2e", 0.7632, 0.25, 0.492]], "relaxed_in": "r²SCAN", "starting_structure": "a measured one from the Crystallography Open Database", "slab": {"atoms": 36, "thickness_A": 13.9, "surface_cell": {"a": 3.63, "b": 9.47, "gamma": 90.0}}}, "values": {"surface_energy_J_per_m2": 1.86, "work_function_eV": 4.16, "tensile_surface_stress_averaged_over_directions_N_per_m": 0.8, "outer_atoms_move_out_from_slab_middle_A": {"Cr": -0.06}, "moment_within_spheres_of_topmost_atoms_μB": {"Cr": 3.46}, "their_moment_within_spheres_in_the_crystal_μB": {"Cr": 2.17}}, "ground_state": {"method": "r²SCAN", "program": "dft", "energy_above_hull_meV_per_atom": 6, "magnetic_order": "antiferromagnetic"}, "run_times": {"this_property": ["The learned potential PET-OMat, first guess at the structure, which DFT may not use (36 atoms): 9 s on 4 vCPUs (AMD EPYC).", "The learned potential PET-OMat, screening and relaxations of candidate slabs, 4 runs: from 60 s (at most 96 atoms, 1 face) to 3.2 min (at most 96 atoms, 5 faces) on 16 vCPUs, summing to 6.8 min.", "r²SCAN relaxation in a fixed cell, 3 runs (spin-polarised, cell with vacuum, 8 steps): from 3.5 min (36 atoms, 40 k-points) to 7.0 min (72 atoms, 30 k-points) on 16 vCPUs (AMD EPYC), summing to 15 min.", "r²SCAN single point, 6 runs (spin-polarised): from 1.8 min (36 atoms, 450 k-points) to 3.5 min (72 atoms, 60 k-points, cell with vacuum) on 16 vCPUs (AMD EPYC), summing to 16 min.", "Together these used 10 vCPU-hours.", "These runs were for 3 cuts of its faces together."]}}